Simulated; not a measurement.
{"formula": "NaBaAgH4", "space_group": "P3m1", "property": "relaxed structure and formation energy", "method": {"name": "r²SCAN", "program": "dft", "known_error": "On compounds other than oxides and halides in our tests, it missed measured formation enthalpies by 0.06 eV per atom and volumes by 1.6% on average. Its competing phases and elements may have used any of our builds. Put on one zero, their energies agreed within 0.13 meV per atom in nine of ten, but about one magnetic run in fifty ended in another state."}, "notes": ["A learned potential took the relaxation's first steps, and DFT finished it. No distortion of lower symmetry was looked for, except any that an order of spins or orbitals brings, so the crystal may be unstable against one.", "The hull is built from a list of measured and predicted phases of these elements, in the same method. Most of those were relaxed by a learned potential and then loosely by DFT, which in a few left the potential's cell as it was.", "In our tests the cohesive energies of 22 transition metals missed by 0.4 eV per atom on average, and a compound carries its elements' errors in proportion.", "The formation energy leaves out zero-point energy, which matters with so much hydrogen.", "A label such as Na1 counts that element's sites, in the structure's order.", "The formation energy is relative to bcc Na, bcc Ba, fcc Ag and H₂ molecules.", "Our list of phases has no other structure of this formula, so none was compared.", "The gap in r²SCAN is typically 20 to 30% too narrow, by our tests."], "values": {"formation_energy_eV_per_atom": -0.319, "energy_above_hull_meV_per_atom": 36, "cohesive_energy_eV_per_atom": 2.51, "band_gap_eV": 2.79, "gap_is_direct": false, "least_direct_gap_eV": 3.11, "density_g_per_cm3": 4.16, "volume_Å3_per_atom": 15.53, "magnetic_order": "none", "dimensions_of_bonding": 3, "is_polar": true, "nearest_neighbours_Å": {"Ag–H": 1.77, "Na–H": 2.16, "Ba–H": 2.59}, "neighbours": {"Na1": "6 H (3 at 2.16 and 3 at 2.23 Å) [NaH₆ octahedron, angles 77 to 100°]", "Na2": "7 H (1 at 2.24 and 6 at 2.86 Å)", "Ba1": "12 H (6 at 2.86 to 2.90 and 6 at 3.30 to 3.31 Å)", "Ba2": "10 H (1 at 2.59, 6 at 2.89 and 3 at 3.02 Å)", "Ag1 and Ag2": "4 H at 1.77 to 1.82 Å [AgH₄ tetrahedron, angles 103 to 115°]", "H1": "1 Ag at 1.77 Å, 1 Na at 2.24 Å and 3 Ba at 3.30 Å", "H2": "1 Ag at 1.77 Å and 4 Ba (1 at 2.59 and 3 at 3.31 Å)", "H3": "1 Ag at 1.82 Å, 1 Na at 2.23 Å and 3 Ba (2 at 2.89 and 1 at 2.90 Å)", "H4": "1 Ag at 1.81 Å, 3 Na (1 at 2.16 and 2 at 2.86 Å) and 2 Ba at 2.86 and 3.02 Å"}, "shortest_distances_of_other_pairs_Å": {"Ba–Ag": 3.31, "Na–Ag": 3.37, "Na–Ba": 3.5, "Na–Na": 3.61}, "lowest_mixture_of_other_formulas": [{"formula": "BaH2", "space_group": "Pnma", "share_of_atoms": 0.429, "formation_energy_eV_per_atom": -0.637, "structure_is_from": "the Materials Project"}, {"formula": "NaH", "space_group": "Fm-3m", "share_of_atoms": 0.286, "formation_energy_eV_per_atom": -0.288, "structure_is_from": "the Materials Project"}, {"formula": "Ag", "share_of_atoms": 0.143}, {"formula": "H2", "share_of_atoms": 0.143}], "energy_above_that_mixture_meV_per_atom": 36}, "structure": {"cell": {"a": 5.72, "c": 7.674}, "sites": [["Na", "1a", 0, 0, 0], ["Na", "1b", "1/3", "2/3", 0.1896], ["Ba", "1a", 0, 0, 0.4818], ["Ba", "1c", "2/3", "1/3", 0.8479], ["Ag", "1b", "1/3", "2/3", 0.7128], ["Ag", "1c", "2/3", "1/3", 0.2794], ["H", "1b", "1/3", "2/3", 0.4818], ["H", "1c", "2/3", "1/3", 0.5099], ["H", "3d", 0.1619, 0.8381, 0.7973], ["H", "3d", 0.8318, 0.1682, 0.1794]], "relaxed_in": "r²SCAN", "before_relaxation": {"source": "a calculated one, made by putting other elements into a structure from the Materials Project or the Crystallography Open Database and relaxing it with the learned potential PET-OMat", "space_group": "P3m1", "cell": {"a": 5.81, "c": 7.688}, "sites": [["Na", "1a", 0, 0, 0], ["Na", "1b", "1/3", "2/3", 0.1926], ["Ba", "1a", 0, 0, 0.4806], ["Ba", "1c", "2/3", "1/3", 0.8491], ["Ag", "1b", "1/3", "2/3", 0.7147], ["Ag", "1c", "2/3", "1/3", 0.2818], ["H", "1b", "1/3", "2/3", 0.4817], ["H", "1c", "2/3", "1/3", 0.5112], ["H", "3d", 0.162, 0.838, 0.7922], ["H", "3d", 0.8299, 0.1701, 0.1773]]}}, "notes_on_the_results": {"notes": ["Through its 6 H, Na1 shares faces with 5 Ba, edges with 3 Na, and corners with 6 Ag. Through its 7 H, Na2 shares faces with 3 Ba, edges with 3 Na, 3 Ba and 3 Ag, and corners with 6 Na and 1 Ag. Through its 12 H, Ba1 shares faces with 5 Na and 3 Ba, edges with 6 Ba and 6 Ag, and corners with 3 Ba. Through its 10 H, Ba2 shares faces with 3 Na, 3 Ba and 1 Ag, edges with 3 Na and 3 Ag, and corners with 9 Ba and 1 Ag. Through its 4 H, Ag1 shares edges with 6 Ba, and corners with 4 Na. Through its 4 H, Ag2 shares a face with 1 Ba, edges with 3 Na and 3 Ba, and corners with 3 Na and 1 Ba.", "No moments survive from a start with parallel spins.", "The band gap is indirect, from a point near k = (0.06, 0.06, 0) to M. The least direct gap lies at a point near k = (0.12, 0.12, 0). Here k is in the reciprocal axes of the conventional cell."]}, "run_times": {"relaxation_and_ground_state": ["The learned potential PET-MAD, first guess at the structure, which DFT may not use (14 atoms): 16 s on 4 vCPUs (AMD EPYC).", "r²SCAN single point, 2 runs (14 atoms): 13 s (48 k-points, spin-polarised) and 17 s (240 k-points) on 4 vCPUs (Intel Xeon).", "r²SCAN relaxation (14 atoms, 48 k-points, 6 steps): 24 s on 4 vCPUs (Intel Xeon Platinum 8488C).", "r²SCAN single point with band energies, 2 runs (14 atoms, 48 k-points): 8 s (bands at 11 k-points) and 29 s (bands at 39 k-points) on 4 vCPUs.", "r²SCAN single point with band energies (14 atoms, 48 k-points, bands at 27 k-points): 4 s on 16 vCPUs (AMD EPYC).", "Together these used 8.2 vCPU-minutes."]}}